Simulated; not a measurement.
{"formula": "Ta2V3Mo6", "space_group": "C2/m", "property": "relaxed structure and formation energy", "method": {"name": "r²SCAN", "program": "dft", "known_error": "On magnetic metals in our tests, it missed measured formation enthalpies by 0.08 eV per atom and volumes by 2% on average. Its competing phases and elements may have used any of our builds. Put on one zero, their energies agreed within 0.13 meV per atom in nine of ten, but about one magnetic run in fifty ended in another state."}, "notes": ["A learned potential took the relaxation's first steps, and DFT finished it. No distortion of lower symmetry was looked for, except any that an order of spins or orbitals brings, so the crystal may be unstable against one.", "The values with spin–orbit coupling rest on a further run, with no atom moved and the spins started along c. All the others leave it out.", "The hull is built from a list of measured and predicted phases of these elements, in the same method. Most of those were relaxed by a learned potential and then loosely by DFT, which in a few left the potential's cell as it was.", "In our tests the cohesive energies of 22 transition metals missed by 0.4 eV per atom on average, and a compound carries its elements' errors in proportion.", "The states at the Fermi level are averaged over about 0.1 eV.", "A label such as V1 counts that element's sites, in the structure's order.", "The formation energy is relative to bcc Ta, bcc V and bcc Mo.", "Our list of phases has no other structure of this formula, so none was compared."], "caution": "Some of these results are doubtful; see the notes after them.", "structure": {"cell": {"a": 28.101, "b": 4.395, "c": 2.748, "beta": 93.71}, "sites": [["Ta", "4i", 0.4533, 0, 0.6359], ["V", "2a", 0, 0, 0], ["V", "4i", 0.1837, 0, 0.4543], ["Mo", "4i", 0.0943, 0, 0.7341], ["Mo", "4i", 0.272, 0, 0.1814], ["Mo", "4i", 0.3604, 0, 0.9158]], "relaxed_in": "r²SCAN", "before_relaxation": {"source": "a calculated one from the Alexandria database", "space_group": "C2/m", "cell": {"a": 28.187, "b": 4.406, "c": 2.774, "beta": 93.67}, "sites": [["Ta", "4i", 0.4533, 0, 0.6362], ["V", "2a", 0, 0, 0], ["V", "4i", 0.1835, 0, 0.4562], ["Mo", "4i", 0.0941, 0, 0.7359], ["Mo", "4i", 0.272, 0, 0.1815], ["Mo", "4i", 0.3604, 0, 0.9113]]}}, "values": {"formation_energy_eV_per_atom": -0.083, "energy_above_hull_meV_per_atom": 81, "cohesive_energy_eV_per_atom": 5.87, "band_gap_eV": 0.0, "states_at_fermi_level_per_eV_per_atom": 0.62, "unenhanced_sommerfeld_coefficient_mJ_per_K2_per_mol_of_atoms": 1.46, "density_g_per_cm3": 10.69, "volume_Å3_per_atom": 15.39, "magnetic_order": "antiferromagnetic", "kind_of_order_is_decided_in_this_method": false, "net_moment_μB_per_formula_unit": 0.0, "formation_energy_with_spin_orbit_eV_per_atom": -0.084, "band_gap_with_spin_orbit_eV": 0.0, "states_at_fermi_level_with_spin_orbit_per_eV_per_atom": 0.62, "dimensions_of_bonding": 3, "is_polar": false, "nearest_neighbours_Å": {"Mo–Mo": 2.63, "V–Mo": 2.64, "Ta–V": 2.72}, "neighbours": {"Ta": "4 V (2 at 2.72 and 2 at 3.15 Å), 6 Mo (3 at 2.73 to 2.77 and 3 at 3.15 to 3.17 Å) and 4 Ta (2 at 2.75, 1 at 2.77 and 1 at 3.20 Å)", "V1": "8 Ta (4 at 2.72 and 4 at 3.15 Å), 2 V at 2.75 Å and 4 Mo (2 at 2.79 and 2 at 3.22 Å)", "V2": "12 Mo (6 at 2.64 to 2.69 and 6 at 3.08 to 3.12 Å) and 2 V at 2.75 Å", "Mo1": "4 V at 2.68 to 3.22 Å, 6 Mo (2 at 2.69, 2 at 2.75 and 2 at 3.15 Å) and 4 Ta (2 at 2.73 and 2 at 3.15 Å)", "Mo2": "8 Mo (5 at 2.63 to 2.75 and 3 at 3.10 to 3.12 Å) and 6 V (3 at 2.64 to 2.69 and 3 at 3.08 to 3.12 Å)", "Mo3": "8 Mo (5 at 2.63 to 2.75 and 3 at 3.10 to 3.15 Å), 4 V (2 at 2.69 and 2 at 3.10 Å) and 2 Ta at 2.77 and 3.17 Å"}, "lowest_mixture_of_other_formulas": [{"formula": "V2Mo3", "space_group": "R-3m", "share_of_atoms": 0.524, "formation_energy_eV_per_atom": -0.137, "structure_is_from": "Alexandria"}, {"formula": "Ta2Mo3", "space_group": "I4/mmm", "share_of_atoms": 0.35, "formation_energy_eV_per_atom": -0.199, "structure_is_from": "Alexandria"}, {"formula": "Ta2V3Mo", "space_group": "R-3m", "share_of_atoms": 0.126, "formation_energy_eV_per_atom": -0.18, "structure_is_from": "Alexandria"}], "energy_above_that_mixture_meV_per_atom": 81}, "notes_on_the_results": {"notes": ["The magnetic order is undecided, since the lowest states are too close to rank with confidence. DFT often gives a metal weak moments that the real one lacks, so this one's may not be real."]}, "run_times": {"relaxation_and_ground_state": ["The learned potential PET-OMat, first guess at the structure, which DFT may not use (11 atoms): 10 s on 4 vCPUs (AMD EPYC).", "r²SCAN single point, 2 runs (11 atoms): 15 s (192 k-points, light settings) and 21 s (70 k-points, spin-polarised) on 4 vCPUs (AMD EPYC).", "r²SCAN single point, 11 runs: from 8 s (11 atoms, 192 k-points, spin-polarised, light settings) to 84 s (44 atoms, 60 k-points, spin-polarised, light settings) on 16 vCPUs, summing to 5.2 min.", "r²SCAN relaxation, 5 runs: from 16 s (11 atoms, 216 k-points, 5 steps) to 81 s (22 atoms, 270 k-points, spin-polarised, 5 steps) on 16 vCPUs (AMD EPYC), summing to 3.3 min.", "r²SCAN single point, 3 runs (22 atoms, spin-polarised, light settings): from 59 s (96 k-points) to 79 s (130 k-points) on 16 vCPUs (AMD EPYC), summing to 3.3 min.", "r²SCAN single point with band energies (22 atoms, 270 k-points, bands at 194 k-points, spin-polarised): 92 s on 16 vCPUs (AMD EPYC).", "r²SCAN single point with density of states (22 atoms, 64 k-points, 512-point k-mesh for the density of states, spin-polarised): 52 s on 16 vCPUs (AMD EPYC).", "r²SCAN+SOC single point with density of states (22 atoms, 64 k-points, 512-point k-mesh for the density of states): 3.0 min on 16 vCPUs (AMD EPYC).", "Together these used 4.6 vCPU-hours."]}}